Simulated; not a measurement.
{"formula": "TiTaCrRu", "space_group": "P4mm", "property": "relaxed structure and formation energy", "method": {"name": "r²SCAN", "program": "dft", "known_error": "On magnetic metals in our tests, it missed measured formation enthalpies by 0.08 eV per atom and volumes by 2% on average. Its competing phases and elements may have used any of our builds. Put on one zero, their energies agreed within 0.13 meV per atom in nine of ten, but about one magnetic run in fifty ended in another state."}, "notes": ["A learned potential took the relaxation's first steps, and DFT finished it. No distortion of lower symmetry was looked for, except any that an order of spins or orbitals brings, so the crystal may be unstable against one.", "The values with spin–orbit coupling rest on a further run, with no atom moved and the spins started along c. All the others leave it out.", "The hull is built from a list of measured and predicted phases of these elements, in the same method. Most of those were relaxed by a learned potential and then loosely by DFT, which in a few left the potential's cell as it was.", "In our tests the cohesive energies of 22 transition metals missed by 0.4 eV per atom on average, and a compound carries its elements' errors in proportion.", "The states at the Fermi level are averaged over about 0.1 eV.", "Our list of phases has no other structure of this formula, so none was compared.", "r²SCAN puts the magnetic metals Cr, Fe and Co too low in energy beside many of their compounds, so one that has been made can seem unstable, most of all where that element is among its competing phases. In our tests, the formation energies of CoSb, Co₂P, Zr₂Co, HfCo₂, FeGe, FeSi and Cr₃Si lay about 0.1 to 0.2 eV per atom above measured ones, but those of Pt's alloys with Cr or Fe (CrPt₃, FePt, FePt₃ and Fe₃Pt) lay about as far below.", "r²SCAN can give a metal moments that are too large, or that the real one lacks, and can choose the wrong order."], "structure": {"cell": {"a": 3.081, "c": 6.22}, "sites": [["Ti", "1a", 0, 0, 0], ["Ta", "1a", 0, 0, 0.4912], ["Cr", "1b", 0.5, 0.5, 0.2442], ["Ru", "1b", 0.5, 0.5, 0.7487]], "relaxed_in": "r²SCAN", "before_relaxation": {"source": "a calculated one from the Alexandria database", "space_group": "P4mm", "cell": {"a": 3.09, "c": 6.225}, "sites": [["Ti", "1a", 0, 0, 0], ["Ta", "1a", 0, 0, 0.4856], ["Cr", "1b", 0.5, 0.5, 0.2408], ["Ru", "1b", 0.5, 0.5, 0.7473]]}}, "values": {"formation_energy_eV_per_atom": -0.344, "energy_above_hull_meV_per_atom": 78, "cohesive_energy_eV_per_atom": 5.95, "band_gap_eV": 0.0, "states_at_fermi_level_per_eV_per_atom": 0.47, "unenhanced_sommerfeld_coefficient_mJ_per_K2_per_mol_of_atoms": 1.1, "density_g_per_cm3": 10.74, "volume_Å3_per_atom": 14.76, "magnetic_order": "ferromagnetic", "kind_of_order_is_decided_in_this_method": true, "net_moment_μB_per_formula_unit": 0.77, "formation_energy_with_spin_orbit_eV_per_atom": -0.348, "band_gap_with_spin_orbit_eV": 0.0, "states_at_fermi_level_with_spin_orbit_per_eV_per_atom": 0.47, "dimensions_of_bonding": 3, "is_polar": true, "nearest_neighbours_Å": {"Ti–Cr": 2.66, "Ta–Cr": 2.67, "Ti–Ru": 2.68}, "neighbours": {"Ti": "4 Cr at 2.66 Å, 4 Ru at 2.68 Å, 2 Ta at 3.06 and 3.17 Å and 4 Ti at 3.08 Å", "Ta": "4 Cr at 2.67 Å, 4 Ru at 2.70 Å, 2 Ti at 3.06 and 3.17 Å and 4 Ta at 3.08 Å", "Cr": "4 Ti at 2.66 Å, 4 Ta at 2.67 Å, 4 Cr at 3.08 Å and 2 Ru at 3.08 and 3.14 Å", "Ru": "4 Ti at 2.68 Å, 4 Ta at 2.70 Å, 4 Ru at 3.08 Å and 2 Cr at 3.08 and 3.14 Å"}, "lowest_mixture_of_other_formulas": [{"formula": "TiRu", "space_group": "Pm-3m", "share_of_atoms": 0.5, "formation_energy_eV_per_atom": -0.839, "structure_is_from": "the Materials Project"}, {"formula": "Ta", "space_group": "P-42_1m", "share_of_atoms": 0.25, "formation_energy_eV_per_atom": -0.01, "lies_below_the_elements_reference": true, "structure_is_from": "the Materials Project"}, {"formula": "Cr", "share_of_atoms": 0.25}], "energy_above_that_mixture_meV_per_atom": 78}, "notes_on_the_results": {"notes": ["The formation energy is relative to ω-Ti (lower in r²SCAN than its usual form), bcc Ta, antiferromagnetic bcc Cr and hcp Ru."]}, "run_times": {"relaxation_and_ground_state": ["The learned potential PET-OMat, first guess at the structure, which DFT may not use (4 atoms): 14 s on 4 vCPUs (AMD EPYC).", "r²SCAN single point, 12 runs: from 7 s (4 atoms, 800 k-points, spin-polarised, light settings) to 71 s (8 atoms, 400 k-points, spin-polarised, light settings) on 4 vCPUs, summing to 5.3 min.", "r²SCAN single point, 4 runs (spin-polarised): from 13 s (8 atoms, 1,800 k-points) to 52 s (8 atoms, 720 k-points) on 16 vCPUs, summing to 2.1 min.", "r²SCAN relaxation (4 atoms, 648 k-points, spin-polarised, 6 steps): 13 s on 4 vCPUs (AMD EPYC).", "r²SCAN relaxation, 5 runs (spin-polarised): from 29 s (8 atoms, 300 k-points, 6 steps) to 68 s (8 atoms, 720 k-points, 4 steps) on 16 vCPUs (Intel Xeon), summing to 3.9 min.", "r²SCAN single point, 5 runs (spin-polarised, light settings): from 12 s (4 atoms, 648 k-points) to 43 s (4 atoms, 800 k-points) on 4 vCPUs, summing to 2.2 min.", "r²SCAN single point with band energies (4 atoms, 3,600 k-points, bands at 325 k-points, spin-polarised): 25 s on 16 vCPUs (Intel Xeon).", "r²SCAN single point with density of states (4 atoms, 2,744 k-points, spin-polarised): 11 s on 16 vCPUs (AMD EPYC).", "r²SCAN+SOC single point with density of states (4 atoms, 2,744 k-points): 23 s on 16 vCPUs (AMD EPYC).", "Together these used 2.4 vCPU-hours."]}}